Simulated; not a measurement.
{"material": "amorphous SiO₂/largely crystalline HfO₂ with an oxide layer of 50% Ga and 50% Po", "family": "dipole layers between amorphous silica and largely crystalline hafnia", "design": {"dopant": "Ga", "codopant": "Po", "share": 50}, "added_cations_1e14_per_cm2": {"Ga": 3.63, "Po": 3.63}, "method": "Learned potentials made this structure. NEP89 quenched the two films, and PET-MAD relaxed them, and then, with every mass set to 25 u, melted the middle of the stack at 5000 K, held it at 3200 K for 4.5 ps, cooled it to 1400 K in 9 ps and then to 100 K, and relaxed it. r²SCAN at 500 eV (PAW, Γ point, dipole correction) then relaxed it for up to 12 steps, towards 0.12 eV/Å. Atoms tagged 0 stayed where the potentials put them, and those tagged 2 moved as one body. The undoped stacks' and crystalline oxides' values were calculated beforehand in the DFT code, with the same PAW files. A threshold shift is the vacuum step of a blank, which is the same stack with a layer of HfO₂, less this stack's.", "check_against_measurements": "This method missed its check: for six elements, differences between mean shifts were 0.32 V off, where 0.25 was allowed and predicting no change gives 0.44. That supports a large change's direction, and not its size. The other quantities are unchecked. No measured shift was compared for Ga. No measured shift was compared for Po.", "limits": "There is no silicon channel, gate metal or fixed charge, and the layer was put at the interface by hand. The potentials have no explicit long-range electrostatics. PET-MAD's energies favour large dipoles more than r²SCAN's do, so it probably exaggerates differences between layers. The slab's free faces can set its gap. The melt's height is fixed by an assumed volume for each oxide, which the added thickness mostly repeats.", "note": "This is one small glass. Its step scatters from glass to glass by 0.6 to 1.2 V, depending on the layer, so only the mean of many is a prediction. A state's shares are as the DFT code divides it among the atoms, and another division would give other shares.", "zero_of_the_shifts": "The blank only adds HfO₂ to HfO₂, which should shift nothing, yet its vacuum step lies 0.26 ± 0.05 V from that of the stack with no layer, for an unknown cause. So the zero of these shifts is unsure by about that much, and those from the blank were mostly more negative than the measured ones.", "threshold_shift_of_all_cells_V": {"mean": -0.516, "standard_error": 0.066, "cells": 127, "mean_from_the_stack_with_no_layer": -0.252}, "r2SCAN": {"vacuum_step_hafnia_less_silica_eV": -1.156, "slab_gap_eV": 3.246, "highest_filled_state_shares": {"Si": 0.01, "O": 0.91, "Hf": 0.02, "Po": 0.05, "Ga": 0.01}, "lowest_empty_state_shares": {"Si": 0.02, "O": 0.46, "Hf": 0.01, "Po": 0.48, "Ga": 0.03}, "threshold_shift_V": -0.384, "largest_force_left_eV_per_angstrom": 0.12, "dopants": {"Ga": {"effective_coordination_number": 4.11, "oxygen_bond_angstrom": 1.864, "share_of_its_oxygens_on_Si": 0.31, "share_of_its_oxygens_on_Hf": 0.54}, "Po": {"effective_coordination_number": 3.52, "oxygen_bond_angstrom": 2.061, "share_of_its_oxygens_on_Si": 0.23, "share_of_its_oxygens_on_Hf": 0.62}}, "Si_O_Si_bridges": 44, "oxygens_on_one_Si": 9, "O_O_bonds": 0}, "structure_from_the_learned_potentials": {"cell_angstrom": [10.5, 10.5, 30.0], "elements": "Si O Si O O O O Si Si Si O Si Si O O O O O Si O O O Si Si O O Si O O Si Si O Si O O O O O Si O O Si O O O O O Si Si O O O O Si Si O O O O O O Si Si O O O O Si O Si O O O Hf Hf O Hf Hf O Hf Hf O O O O O O O O O Hf Hf Hf O O O O O O O Hf Hf Hf Hf O O O O Hf O O O Hf O O Hf O O O O O Hf O O O O O Hf O O O O Hf O Hf Hf Hf Hf O O O O O Hf Po O O O Po O O O Po O O O O Po O Ga Ga Ga Ga O O O", "tags": "1111100100001101100111010101011000010011100001010010110000011100101110112221112112112111112221111212111212121111121222121121221211121111121112211111111111111111111111", "positions_angstrom": [[6.384, 6.894, 9.979], [10.098, 10.153, 14.812], [0.714, 3.621, 10.846], [3.364, 0.343, 12.043], [7.297, 0.354, 10.216], [4.228, 0.771, 6.372], [3.615, 0.023, 8.726], [10.328, 6.505, 10.533], [8.544, 1.323, 6.488], [1.654, 8.799, 6.992], [7.317, 7.693, 6.469], [6.32, 3.353, 6.524], [7.791, 5.786, 12.137], [7.2, 3.188, 10.33], [10.498, 6.438, 8.913], [6.436, 5.88, 11.245], [8.811, 6.482, 11.073], [3.289, 8.769, 6.823], [4.272, 9.977, 7.342], [6.665, 8.376, 10.535], [0.675, 10.279, 12.276], [0.471, 4.423, 14.767], [1.027, 1.058, 6.203], [5.769, 2.943, 9.616], [3.034, 5.487, 8.389], [5.032, 1.77, 10.488], [7.544, 6.204, 7.112], [3.121, 6.011, 11.125], [8.376, 9.32, 8.352], [4.832, 1.078, 11.961], [8.305, 2.996, 11.486], [3.107, 3.1, 7.498], [0.102, 6.146, 7.333], [7.594, 2.522, 5.939], [7.888, 10.376, 6.072], [8.096, 1.69, 12.421], [9.104, 5.886, 6.805], [1.35, 9.315, 8.534], [1.835, 1.067, 12.018], [9.866, 10.391, 10.104], [0.534, 5.215, 11.245], [2.081, 4.222, 8.033], [1.308, 1.248, 7.809], [0.946, 4.78, 7.026], [2.177, 1.953, 5.425], [1.51, 2.723, 11.971], [8.712, 1.345, 8.132], [7.098, 9.697, 11.343], [7.343, 9.203, 7.072], [6.665, 4.953, 6.531], [4.271, 2.362, 16.999], [1.139, 9.95, 5.945], [5.877, 10.296, 12.216], [3.923, 5.612, 9.738], [8.544, 0.18, 9.256], [5.803, 9.532, 7.464], [6.145, 2.661, 8.002], [0.892, 7.412, 6.684], [7.179, 6.339, 8.69], [9.736, 2.96, 10.723], [1.439, 3.654, 9.409], [10.073, 9.452, 11.392], [2.012, 0.276, 8.92], [4.918, 3.121, 5.687], [6.845, 8.937, 16.11], [10.025, 1.533, 5.843], [1.735, 0.898, 10.342], [5.907, 10.198, 16.64], [4.81, 4.254, 9.775], [3.613, 2.255, 6.198], [4.833, 6.946, 9.506], [8.557, 9.349, 12.046], [2.099, 9.632, 22.726], [9.105, 7.961, 23.856], [0.366, 5.524, 22.248], [0.298, 6.023, 20.21], [9.107, 2.585, 21.675], [4.981, 2.631, 15.087], [9.115, 4.535, 22.754], [3.894, 3.037, 18.74], [5.714, 8.0, 20.24], [7.356, 6.716, 23.984], [7.509, 3.467, 18.279], [7.371, 1.171, 21.401], [5.603, 1.568, 23.43], [6.878, 0.487, 17.694], [7.27, 6.123, 20.338], [2.821, 3.484, 15.18], [4.144, 9.134, 20.52], [3.81, 6.498, 20.312], [3.846, 0.233, 23.263], [7.347, 0.232, 23.275], [5.603, 7.969, 23.85], [7.478, 8.911, 20.254], [3.797, 1.328, 21.572], [3.937, 6.291, 16.132], [9.871, 9.935, 18.008], [3.858, 9.155, 24.566], [4.8, 7.472, 13.168], [9.106, 1.565, 23.446], [0.501, 0.836, 18.915], [1.0, 2.383, 15.267], [2.333, 8.367, 20.332], [3.866, 5.527, 22.246], [5.132, 4.656, 18.482], [2.105, 1.569, 23.428], [1.287, 6.288, 16.227], [2.094, 7.062, 22.05], [7.069, 5.351, 18.444], [0.472, 1.152, 21.452], [1.92, 2.524, 19.53], [0.344, 8.865, 20.407], [2.147, 2.584, 21.682], [5.616, 4.541, 22.743], [7.519, 5.904, 16.413], [0.345, 0.231, 23.273], [5.596, 7.061, 22.044], [3.855, 6.714, 23.987], [5.118, 4.689, 14.384], [0.351, 9.151, 24.575], [9.34, 1.955, 19.634], [7.344, 1.73, 19.116], [7.345, 9.154, 24.575], [5.58, 0.622, 15.351], [2.115, 4.539, 22.745], [0.356, 6.71, 23.993], [7.38, 3.598, 21.196], [7.371, 5.525, 22.246], [0.334, 3.689, 21.137], [5.453, 2.13, 19.692], [8.625, 7.023, 18.411], [5.605, 9.634, 22.714], [9.916, 5.609, 16.029], [5.724, 7.141, 18.384], [0.732, 4.352, 19.153], [9.169, 7.882, 20.151], [5.56, 2.643, 21.699], [2.102, 7.964, 23.855], [6.978, 2.854, 15.083], [2.531, 4.711, 18.396], [9.997, 4.583, 17.669], [9.108, 7.058, 22.048], [9.099, 9.628, 22.729], [3.843, 6.268, 18.19], [3.361, 7.997, 11.931], [2.523, 7.793, 18.399], [2.066, 8.18, 13.498], [9.588, 2.401, 14.828], [8.026, 1.249, 14.462], [1.838, 1.098, 13.866], [0.293, 8.004, 11.068], [9.563, 7.65, 16.002], [5.88, 6.479, 14.782], [7.645, 6.506, 13.566], [8.257, 4.285, 12.45], [2.171, 10.248, 19.025], [3.849, 3.762, 21.047], [2.475, 5.482, 14.784], [4.879, 2.133, 13.147], [10.364, 9.29, 16.399], [2.838, 9.44, 17.503], [1.316, 9.783, 14.193], [7.927, 7.761, 16.894], [1.73, 9.41, 16.059], [0.882, 1.758, 17.14], [4.596, 9.601, 17.336]]}, "structure_after_r2SCAN": {"cell_angstrom": [10.5, 10.5, 30.0], "elements": "Si O Si O O O O Si Si Si O Si Si O O O O O Si O O O Si Si O O Si O O Si Si O Si O O O O O Si O O Si O O O O O Si Si O O O O Si Si O O O O O O Si Si O O O O Si O Si O O O Hf Hf O Hf Hf O Hf Hf O O O O O O O O O Hf Hf Hf O O O O O O O Hf Hf Hf Hf O O O O Hf O O O Hf O O Hf O O O O O Hf O O O O O Hf O O O O Hf O Hf Hf Hf Hf O O O O O Hf Po O O O Po O O O Po O O O O Po O Ga Ga Ga Ga O O O", "tags": "1111100100001101100111010101011000010011100001010010110000011100101110112221112112112111112221111212111212121111121222121121221211121111121112211111111111111111111111", "positions_angstrom": [[6.388, 6.907, 9.963], [10.358, 10.351, 14.916], [0.72, 3.656, 10.843], [3.385, 0.347, 11.971], [7.306, 0.356, 10.221], [4.228, 0.771, 6.372], [3.615, 0.023, 8.726], [10.35, 6.528, 10.525], [8.544, 1.323, 6.488], [1.654, 8.799, 6.992], [7.317, 7.693, 6.469], [6.32, 3.353, 6.524], [7.81, 5.814, 12.081], [7.203, 3.189, 10.334], [10.498, 6.438, 8.913], [6.43, 5.891, 11.224], [8.814, 6.464, 10.984], [3.289, 8.769, 6.823], [4.272, 9.977, 7.342], [6.676, 8.378, 10.541], [0.681, 10.325, 12.282], [0.677, 4.501, 14.657], [1.027, 1.058, 6.203], [5.778, 2.958, 9.608], [3.034, 5.487, 8.389], [5.04, 1.756, 10.424], [7.544, 6.204, 7.112], [3.157, 6.084, 11.117], [8.376, 9.32, 8.352], [4.851, 1.073, 11.899], [8.313, 3.016, 11.494], [3.107, 3.1, 7.498], [0.102, 6.146, 7.333], [7.594, 2.522, 5.939], [7.888, 10.376, 6.072], [8.148, 1.712, 12.437], [9.104, 5.886, 6.805], [1.35, 9.315, 8.534], [1.864, 1.101, 11.993], [9.868, 10.399, 10.101], [0.572, 5.253, 11.244], [2.081, 4.222, 8.033], [1.308, 1.248, 7.809], [0.946, 4.78, 7.026], [2.177, 1.953, 5.425], [1.537, 2.754, 11.942], [8.712, 1.345, 8.132], [7.12, 9.699, 11.347], [7.343, 9.203, 7.072], [6.665, 4.953, 6.531], [4.492, 2.236, 16.857], [1.139, 9.95, 5.945], [5.857, 10.267, 12.175], [3.934, 5.632, 9.728], [8.544, 0.18, 9.256], [5.803, 9.532, 7.464], [6.145, 2.661, 8.002], [0.892, 7.412, 6.684], [7.179, 6.339, 8.69], [9.741, 3.01, 10.722], [1.441, 3.662, 9.405], [10.089, 9.478, 11.4], [2.012, 0.276, 8.92], [4.918, 3.121, 5.687], [7.102, 8.905, 15.883], [10.025, 1.533, 5.843], [1.723, 0.914, 10.328], [6.215, 10.199, 16.425], [4.817, 4.269, 9.771], [3.613, 2.255, 6.198], [4.842, 6.967, 9.475], [8.574, 9.374, 12.062], [2.537, 9.584, 22.507], [9.543, 7.913, 23.637], [0.804, 5.476, 22.029], [0.644, 5.91, 19.978], [9.518, 2.571, 21.487], [5.147, 2.639, 14.973], [9.553, 4.486, 22.534], [4.277, 2.964, 18.595], [6.16, 7.936, 20.016], [7.794, 6.668, 23.765], [7.884, 3.401, 18.056], [7.807, 1.141, 21.182], [6.041, 1.52, 23.211], [7.297, 0.516, 17.36], [7.665, 6.066, 20.102], [2.985, 3.521, 15.156], [4.61, 9.087, 20.331], [4.25, 6.445, 20.118], [4.284, 0.185, 23.044], [7.785, 0.184, 23.056], [6.041, 7.921, 23.631], [7.924, 8.845, 20.025], [4.243, 1.286, 21.36], [4.154, 6.27, 16.008], [10.201, 9.818, 18.063], [4.296, 9.107, 24.347], [4.792, 7.38, 13.232], [9.544, 1.516, 23.227], [0.888, 0.743, 18.931], [1.153, 2.41, 15.251], [2.787, 8.352, 20.17], [4.304, 5.479, 22.027], [5.506, 4.58, 18.226], [2.543, 1.52, 23.209], [1.547, 6.343, 16.14], [2.532, 7.014, 21.83], [7.443, 5.285, 18.226], [0.903, 1.058, 21.202], [2.34, 2.426, 19.379], [0.79, 8.803, 20.29], [2.598, 2.556, 21.495], [6.054, 4.493, 22.524], [7.832, 5.89, 16.213], [0.783, 0.182, 23.054], [6.034, 7.013, 21.825], [4.293, 6.666, 23.768], [5.336, 4.677, 14.288], [0.789, 9.102, 24.356], [9.765, 2.034, 19.445], [7.776, 1.68, 18.882], [7.783, 9.106, 24.356], [5.82, 0.599, 15.139], [2.553, 4.49, 22.526], [0.794, 6.662, 23.774], [7.81, 3.571, 20.981], [7.809, 5.477, 22.027], [0.782, 3.616, 20.986], [5.904, 2.078, 19.473], [9.037, 6.969, 18.143], [6.042, 9.586, 22.495], [10.173, 5.672, 15.952], [6.106, 7.091, 18.138], [1.062, 4.195, 18.954], [9.631, 7.83, 19.898], [6.006, 2.59, 21.491], [2.54, 7.916, 23.636], [7.124, 2.892, 15.069], [2.87, 4.634, 18.255], [10.305, 4.533, 17.51], [9.546, 7.01, 21.829], [9.537, 9.58, 22.51], [4.186, 6.184, 18.05], [3.53, 8.03, 11.9], [2.925, 7.759, 18.239], [2.167, 8.244, 13.357], [9.749, 2.55, 14.792], [8.229, 1.338, 14.488], [1.968, 1.151, 13.801], [0.284, 8.025, 11.07], [9.826, 7.74, 15.775], [6.052, 6.462, 14.741], [7.712, 6.636, 13.443], [8.245, 4.317, 12.445], [2.581, 10.203, 18.891], [4.288, 3.71, 20.831], [2.661, 5.486, 14.693], [4.938, 2.155, 13.05], [10.65, 9.304, 16.391], [3.2, 9.407, 17.346], [1.482, 9.834, 14.152], [8.199, 7.762, 16.706], [2.015, 9.409, 15.963], [1.1, 1.758, 17.114], [4.956, 9.632, 17.225]]}, "run_times": ["melt and quench of 2 cells with the learned potential PET-MAD, 64 runs (166 atoms): 2,006 to 6,921 s each on 4 vCPUs (AMD EPYC, Intel Xeon).", "r²SCAN relaxation, 128 runs (166 atoms): 451 to 1,874 s each on 16 vCPUs (AMD EPYC, Intel Xeon).", "HSE06 single point, 4 runs (166 atoms): 658 to 1,834 s each on 16 vCPUs (AMD EPYC, Intel Xeon)."]}